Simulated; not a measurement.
{"formula": "V12NiSi3", "space_group": "Pmmm", "property": "magnetic moments under pressure", "method": {"name": "r²SCAN, from cells of slightly less and more volume with the shape and atoms relaxed, at 0 K", "program": "dft", "known_error": "In our tests of r²SCAN on three strongly magnetic metals, the net moment's fall with pressure was within 12% of the measured one in two of them, but three times too small in YFe₂, and in 29 crystals whose d ln m/d ln V was 1 or more, another meta-GGA found no magnetic order in half, and typically differed by a factor of two in the rest."}, "caution": "The crystal's structure or ground state is in some doubt; see the notes after the results.", "structure": {"cell": {"a": 4.65, "b": 4.676, "c": 9.344}, "sites": [["V", "2m", 0, 0.2527, 0], ["V", "2n", 0, 0.2453, 0.5], ["V", "2s", 0.5, 0, 0.1175], ["V", "2s", 0.5, 0, 0.3695], ["V", "4x", 0.2483, 0.5, 0.2496], ["Ni", "1f", 0.5, 0.5, 0], ["Si", "1h", 0.5, 0.5, 0.5], ["Si", "2q", 0, 0, 0.2507]], "relaxed_in": "r²SCAN", "starting_structure": "a calculated one from the Alexandria database"}, "values": {"log_moment_slope_with_log_volume": 11.3, "hydrostatic_bulk_modulus_GPa": 206}, "ground_state": {"method": "r²SCAN", "program": "dft", "energy_above_hull_meV_per_atom": 8, "magnetic_order": "antiferromagnetic", "kind_of_order_is_decided_in_this_method": false}, "notes_on_the_results": {"notes": ["With 2% less and more volume (steps of 0.02 in ln V), and the shape and atoms relaxed, in the same magnetic order, the pressure changes by +4.31 and −3.95 GPa, which is a bulk modulus of 206 GPa. Each 1% of volume changes a by 0.34%, b by 0.34% and c by 0.32%.", "The integral of the spin density's size, which is 0.11 μB per atom, changes by −17.94% when squeezed and by +27.42% when stretched, so d ln m/d ln V is 11.34.", "The remaining notes are on the crystal's structure and ground state.", "The magnetic order is undecided, since the lowest states are too close to rank with confidence. DFT often gives a metal weak moments that the real one lacks, so this one's may not be real."]}, "run_times": {"this_property": ["r²SCAN relaxation in a fixed cell, 8 runs (32 atoms, 224 k-points, spin-polarised): from 2.7 min (4 steps) to 7.2 min (5 steps) on 16 vCPUs, summing to 34 min."]}}